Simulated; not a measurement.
{"formula": "Rb3Cd2Cl2F5", "space_group": "I4/mmm", "property": "Bader charges", "method": {"name": "r²SCAN, with Bader's analysis of the density", "program": "our DFT code", "known_error": "In our tests on over 100 crystals, our DFT code's and VASP's mean charges of an element differed by 0.01 e in the median, and by about 0.3 e at most, in perchlorates, where our DFT code's match a calculation with all the electrons."}, "notes": ["A Bader charge is not an oxidation state: in a salt it's usually smaller, and in an alloy it also counts how the atoms share the space.", "Our own script averages the atoms' charges, and gives any maximum of the density on a bond between two like atoms of a non-metal or metalloid to those atoms.", "The remaining notes are on the crystal's structure and ground state.", "The gap of a halide in r²SCAN is typically 25 to 35% too narrow, by our tests."], "values": {"mean_charges_e": {"Rb": 0.88, "Cd": 1.43, "Cl": -0.74, "F": -0.81}, "mean_basin_volumes_Å3": {"Rb": 25.4, "Cd": 14.2, "Cl": 33.8, "F": 15.4}}, "structure": {"cell": {"a": 4.514, "c": 24.503}, "sites": [["Rb", "2a", 0, 0, 0], ["Rb", "4e", 0, 0, 0.1685], ["Cd", "4e", 0, 0, 0.4106], ["Cl", "4e", 0, 0, 0.306], ["F", "2b", 0, 0, 0.5], ["F", "8g", 0, 0.5, 0.0859]], "relaxed_in": "r²SCAN", "starting_structure": "a calculated one from the Alexandria database"}, "ground_state": {"method": "r²SCAN", "program": "our DFT code", "energy_above_hull_meV_per_atom": 1, "magnetic_order": "none"}, "run_times": {"this_property": ["Our DFT code, r²SCAN single point with Bader charges (12 atoms, 144 k-points): 23 s on 4 vCPUs (Intel Xeon)."]}}